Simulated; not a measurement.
{"formula": "Ca4PtAu", "space_group": "C2/c", "property": "plasma frequency and Fermi velocity", "method": {"name": "r²SCAN", "program": "The DFT code and BoltzTraP2 26.3.1", "known_error": "In our tests on 28 metals, its plasma frequencies missed the measured ones by 13% in the median and were mostly too high, most of all in the magnets Fe and FeSn, at 1.7 and 2.6 times the measured."}, "notes": ["BoltzTraP2 interpolated the bands from 1268 irreducible k-points. The sums over the Fermi surface are at 300 K, without spin–orbit coupling. The plasma frequency is Drude's, unscreened. All electrons are taken to have one mean free path λ, which isn't calculated. Correlations that make electrons heavier are left out."], "values": {"plasma_frequency_eV": 2.93, "rms_fermi_velocity_1e5_m_per_s": 4.3, "resistivity_times_mean_free_path_1e-16_ohm_m2": 26.4, "lowest_plasma_frequency_eV": 2.46, "highest_plasma_frequency_eV": 3.51, "resistivity_times_mean_free_path_along_best_axis_1e-16_ohm_m2": 19.2, "resistivity_times_mean_free_path_along_worst_axis_1e-16_ohm_m2": 33.8}, "structure": {"cell": {"a": 9.357, "b": 13.483, "c": 6.689, "beta": 124.38}, "sites": [["Ca", "8f", 0.1214, 0.1754, 0.0903], ["Ca", "8f", 0.2026, 0.4415, 0.2667], ["Pt", "4e", 0, 0.0043, 0.25], ["Au", "4e", 0, 0.6357, 0.25]], "relaxed_in": "r²SCAN", "starting_structure": "a calculated one from the Alexandria database"}, "ground_state": {"method": "r²SCAN", "program": "dft", "energy_above_hull_meV_per_atom": 32, "magnetic_order": "none"}, "notes_on_the_results": {"notes": ["The plasma frequency is 3.51 eV at 8° from the normal to the ab plane, 2.71 at 8° from a and 2.46 along b, with a root mean square of 2.93. On their own k-mesh, these sums have 0.52 states per eV and atom at the Fermi level.", "The resistivity times λ is 19.2 × 10⁻¹⁶ Ω m² at 4° from the normal to the ab plane, 31.2 at 4° from a and 33.8 along b, with a harmonic mean of 26.4."]}, "run_times": {"this_property": ["r²SCAN single point with band energies, 8 runs (12 atoms, 120 k-points): from 14 s (bands at 72 k-points) to 42 s (bands at 634 k-points) on 16 vCPUs (AMD EPYC), summing to 4.0 min.", "BoltzTraP2, band interpolation and Boltzmann transport, 4 runs (12 atoms, 6 bands): from 3 s (72 irreducible k-points) to 7 s (1,268 irreducible k-points) on 4 vCPUs (AMD EPYC), summing to 17 s.", "Together these used 65 vCPU-minutes."]}}